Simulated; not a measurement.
{"formula": "Mg8Ir2Sn", "space_group": "Immm", "property": "Mössbauer parameters", "of": {"nucleus": "193Ir"}, "method": {"name": "r²SCAN", "program": "dft", "known_error": "These runs use's own PAW data, which differ from the ground state's."}, "notes": ["Spin–orbit coupling is left out, which can move the gradients at and beside Ir and Sn. In our tests it moved some heavy elements' by next to nothing, and Bi's in Bi₂Se₃ by over half."], "structure": {"cell": {"a": 4.422, "b": 6.945, "c": 13.638}, "sites": [["Mg", "4g", 0, 0.3065, 0], ["Mg", "4i", 0, 0, 0.1651], ["Mg", "8l", 0, 0.2175, 0.3366], ["Ir", "4j", 0.5, 0, 0.3169], ["Sn", "2b", 0, 0.5, 0.5]], "relaxed_in": "r²SCAN", "starting_structure": "a calculated one from the Alexandria database"}, "values": {"sites": {"Ir": {"isomer_shift_mm_per_s": 0.6, "quadrupole_splitting_mm_per_s": -1.53, "Vzz_1e21_V_per_m2": -9.82, "asymmetry": 0.26, "Vzz_axis": "along c"}}}, "ground_state": {"method": "r²SCAN", "program": "dft", "energy_above_hull_meV_per_atom": 48, "magnetic_order": "none"}, "notes_on_the_results": {"notes": ["The parameters are for atoms at rest. Velocities are for the γ ray of 73 keV. The splitting has the sign of eQVzz, for the ground level's tabulated quadrupole moment Q of +751 mb (Stone, IAEA, INDC(NDS)-0833, 2021).", "By Löwdin's projections in the DFT code, Ir's d orbitals hold 8.83 electrons, and dxy + dx²−y² − (dxz + dyz)/2 − dz² is −0.02, with z along the axis of Vzz. These counts move charge from anions to cations, so they compare only between sites with like neighbours, and to about 0.03 electron. A positive imbalance makes Vzz more positive, but uneven p orbitals, which aren't counted, often outweigh it.", "The isomer shift is against Ir metal, from the density at the nucleus by a straight line that is fitted to the measured shifts of 7 sites. So few sites make the known error itself unsure, and five of them are complex ions, which we calculated in salts of our own choice."]}, "run_times": {"this_property": ["r²SCAN single point with electric field gradients (11 atoms, 960 k-points): 3.0 min on 4 vCPUs (Intel Xeon).", "r²SCAN single point with electric field gradients on a coarser k-mesh as a check (11 atoms, 432 k-points): 27 s on 4 vCPUs (Intel Xeon).", "r²SCAN single point (11 atoms, 432 k-points): 18 s on 4 vCPUs (AMD EPYC).", "Together these used 15 vCPU-minutes."]}}